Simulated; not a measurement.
{"reaction": "[MoF(OH)₃(H₂O)₂] + e⁻ ⇌ [MoF(OH)₃(H₂O)₂]⁻", "what": "Reduction of Mo(IV) with 1 × fluoride, at a net charge of 0, to Mo(III), with no proton", "ligand": {"name": "fluoride", "as_a_neutral_molecule": "HF", "SMILES_without_its_movable_protons,_and_with_its_donors_numbered": "[F-:1]"}, "about": "An equilibrium in water at 25 °C and infinite dilution, of the sort that decides what wet etches, cleans and polishes dissolve and keep in solution. A complex here has one central atom, and is given in its lowest form found, with whatever number of bound waters that has. Ions and ligands are crossed to fill series, so many of these species would really precipitate, polymerise or react further, or form too slowly to be seen, and none of that is considered.", "series": ["Reduction of M(IV) with 1 × fluoride, at a net charge of 0, to M(III), with no proton", "Reduction of Mo(IV) with 1 × L, at a net charge of 0, to Mo(III), with no proton", "Reduction of Mo(IV) with n × fluoride, at a net charge of 0, to Mo(III), with no proton", "Reduction of Mo(IV) with 1 × fluoride, at a net charge of q, to Mo(III), with no proton"], "method": {"solvent": "There are two models of the water, both inside a continuum. The fuller one gives each solute 12 explicit outer waters, beyond any that are bound to its centre. The other has no outer waters. The continuum has no hydrogen bonds, and hydrates small or highly charged ions too weakly, so without outer waters a reaction that neutralises charge is often too favourable by many powers of ten.", "structures": "The learned potential OrbMol-v2, with a cheap continuum and corrections from DFT, searched the number of bound waters, the donors, the protons' places, the shape and the conformation. The lowest forms were then relaxed in B3LYP-D4 by PySCF, in C-PCM water with SMD's radii, with def2-SVP on H to F, def2-TZVP on heavier atoms (less the main groups' f functions), and diffuse functions on N, chalcogens and halogens. They were ranked by their free energy in ωB97M-V, the main method, less 8 kJ/mol for each bound water, which is our estimate of its gain from outer waters. The lowest was given outer waters, as were any close second and any likely form with one or two more bound waters, which may last only among outer ones. The lowest of those was then taken, by that method and the potential's vibrations, or by DFT's own where those were in doubt. It's used in every method. The model with no outer waters uses the form from which that cluster was begun, which needn't be its own lowest. Except under its clusters, a species is described below as it is with no outer waters.", "outer_waters": "The learned potential searched about 250 arrangements of the outer waters on that form, and B3LYP-D4 relaxed the whole of the likeliest cluster in which the solute keeps its protons and ligands. Its vibrations are from one-sided differences of DFT's forces, less the potential's estimate of their anharmonic error. A solute X has the chemical potential of X(H₂O)₁₂, less that of (H₂O)₁₂ at a twelfth of the liquid's concentration. One minimum so stands for the liquid's many arrangements. Bound waters may come off as it relaxes, which leaves more than 12 outer ones, and those further ones are subtracted at water's own chemical potential. The solute's conformation isn't searched again among the waters, so it may keep an inner hydrogen bond that they would really open. A free ligand, or an ion with only water's ligands, usually has the mean of two or three independent searches. Any CCSD(T) value with outer waters is ωB97M-V's, plus what CCSD(T) changes in the reaction without them, in which each proton is for this counted as H₃O⁺ less H₂O. There is none if a species has another form among the waters.", "free_energies": "All methods share the terms for nuclear motion: a rigid rotor with B3LYP-D4's unscaled harmonic vibrations, from differences of its forces, with Grimme's free-rotor entropy for modes under about 100 cm⁻¹. Small imaginary wavenumbers, which waters' nearly free turns often give, count as real. The terms include the spin's multiplicity and the symmetry number, which for a complex and its clusters is that of its donors on the nearest ideal polyhedron, halved if it's chiral and its ligand isn't. A linear complex has the whole molecule's, if that is larger. Other forms, conformers and orbital degeneracy aren't counted. Solutes are at 1 mol/L, and water is the pure liquid.", "stand_ins": "So it searched again, with a closed-shell element standing in for the centre, for the outer waters of [MoF(OH)₃(H₂O)₂], and for the forms and outer waters of [MoF(OH)₃(H₂O)₂]⁻. DFT relaxed both results with the real element, and the second was taken if it was clearly lower or a new form.", "energies": "Final energies are single points by PySCF, in the def2-TZVPD basis with density fitting, in SMD's continuum of water at 25 °C, with SMD18's radii for Br and I and at least 2 Å for each metal. Elements past Kr have def2's scalar-relativistic core potentials, and there is no other relativity, no spin–orbit coupling and no counterpoise correction. The second continuum is C-PCM, with 1.2 times the van der Waals radii (1.32 Å for H, and at least 2.4 Å for metals) and no surface tensions. The values in a vacuum are on the same structures. There most ions with two or more negative charges don't bind their last electrons, which only the basis holds in. Open shells are unrestricted. Several fillings of the centre's open shell were tried where its levels lie close.", "water": "With outer waters, a water molecule's chemical potential is the step from (H₂O)₁₂ to (H₂O)₁₃, by the means of about 16 searches of each. Without them, it's that of one molecule in the continuum, at 55.34 mol/L.", "protons": "With outer waters, the proton's chemical potential is calculated, as the step from (H₂O)₁₂ to H⁺(H₂O)₁₂. Without them it isn't calculated: its hydration free energy is −1112.5 kJ/mol, which Tissandier and colleagues derived from measurements (as given by Kelly, Cramer and Truhlar, J. Phys. Chem. B 111, 408).", "electrons": "The electron is at the standard hydrogen electrode, with H₂ gas at 1 bar calculated in the same method.", "properties": "Charges, spins and Wiberg's bond orders are of ωB97M-V's orbitals in SMD, in intrinsic atomic orbitals that are built on the free atoms' Hartree–Fock orbitals. The frontier levels are that calculation's too, where the lowest empty one is often a diffuse state, and the dipole is about the centre of mass.", "tests": "Of 464 species that were searched again with twice the starts, 13 came out over 14 kJ/mol lower with outer waters, which is 2.5 powers of ten in a constant, and 13 as much higher. The largest fall was 25 kJ/mol. Of 925 searches of outer waters on ions that had several, 1 ended over 25 kJ/mol above their middle one, or the lower of two. Such a stray is left out, but wouldn't be noticed in a complex with a ligand, which nearly always has only one. In 189 reactions with no outer waters, ωB97M-V/def2-QZVPPD was 2.9 kJ/mol from the main method on average (4.2% of their free energies' mean size). In 189 reactions with no outer waters, ωB97M-V by Psi4 was 0.9 kJ/mol from the main method on average (1.3% of their free energies' mean size).", "runs": "The runs below include those on rival forms, whose warnings needn't apply to the forms that are used."}, "results": [{"model": "with 12 outer waters", "equation": "[MoF(OH)₃(H₂O)₂] + e⁻ ⇌ [MoF(OH)₃(H₂O)₂]⁻", "known_error": "Against 76 potentials that were measured, or follow from measured constants, ωB97M-V's values with 12 outer waters were 0.20 V off on average (34% of their mean size), with a mean error of +0.12. The other methods' average misses were: PBE0-D3(BJ) 0.19, r²SCAN-D4 0.31, CCSD(T) 0.08 (on 12). Between like-charged cases that differ only in the ion or the ligand, the 104 changes were off by 35% of their measured mean size, and 96% of the 83 of 0.2 V or more had the right sign. Within one oxidation state, the 46 changes were off by 14% of their measured mean size, and 100% of the 35 of 0.2 V or more had the right sign. The check of ωB97M-V, whose marks were 0.3 V, 50% and 85%, was passed. For the 5 with this case's charges, the mean error was +0.05, with a standard deviation of 0.33. Too few have this ion or this ligand to give an error for those.", "scatter": "Independent searches of one solute's outer waters scatter by about 6 kJ/mol, which here is a standard deviation of about 0.08 in the value.", "standard potential against the hydrogen electrode, in V": {"ωB97M-V": -0.33, "PBE0-D3(BJ)": -0.36, "r²SCAN-D4": -0.56}, "agreement": "The 3 methods agree in sign, and span 0.23, or 70% of ωB97M-V's value. They share the structures and the model of the water, whose errors aren't in that spread."}, {"model": "with no outer waters", "equation": "[MoF(OH)₃(H₂O)₂] + e⁻ ⇌ [MoF(OH)₃(H₂O)₂]⁻", "known_error": "Against 76 potentials that were measured, or follow from measured constants, ωB97M-V's values with no outer waters were 0.47 V off on average (83% of their mean size), with a mean error of +0.43. The other methods' average misses were: PBE0-D3(BJ) 0.36, r²SCAN-D4 0.27, LC-ωPBE-D3(BJ) 0.44, CCSD(T) 0.29 (on 12). Between like-charged cases that differ only in the ion or the ligand, the 104 changes were off by 29% of their measured mean size, and 99% of the 83 of 0.2 V or more had the right sign. Within one oxidation state, the 46 changes were off by 18% of their measured mean size, and 100% of the 35 of 0.2 V or more had the right sign. The check of ωB97M-V, whose marks were 0.3 V, 50% and 85%, was missed. For the 5 with this case's charges, the mean error was +0.32, with a standard deviation of 0.23. Too few have this ion or this ligand to give an error for those.", "standard potential against the hydrogen electrode, in V": {"ωB97M-V": -0.84, "PBE0-D3(BJ)": -1.12, "r²SCAN-D4": -1.33, "LC-ωPBE-D3(BJ)": -0.96}, "agreement": "The 4 methods agree in sign, and span 0.49, or 58% of ωB97M-V's value. They share the structures and the model of the water, whose errors aren't in that spread.", "in_another_continuum": {"ωB97M-V in C-PCM": -1.01}}], "free_energy's_parts_kJ_per_mol, with H₂ as the reductant": {"ωB97M-V energy in a vacuum": 1470.7, "ωB97M-V SMD solvation": -240.4, "the protons' cited hydration": -1112.5, "B3LYP-D4 nuclear motion, with spin and symmetry": -37.0, "total with no outer waters": 80.7, "ωB97M-V change to the model with outer waters": -49.1, "total with 12 outer waters": 31.7}, "species": [{"species": "[MoF(OH)₃(H₂O)₂]", "spin": "triplet", "spins_tried": ["triplet", "singlet"], "ωB97M-V_⟨S²⟩": 2.008, "coordination_number": 6, "shape": "distorted octahedral", "opposite_each_other": ["F and H₂O", "H₂O and OH", "OH and OH"], "bonds_to_the_centre": [{"donor": "F", "B3LYP-D4_lengths_Å": [1.982], "ωB97M-V_bond_orders": [0.55]}, {"donor": "OH", "B3LYP-D4_lengths_Å": [1.92, 1.958, 1.959], "ωB97M-V_bond_orders": [0.84, 0.73, 0.74]}, {"donor": "H₂O", "B3LYP-D4_lengths_Å": [2.201, 2.319], "ωB97M-V_bond_orders": [0.29, 0.22]}], "ωB97M-V_charges_e": {"Mo": 1.74, "F": -0.65, "OH, on average": -0.47, "H₂O, on average": 0.16}, "ωB97M-V_spin_on_the_centre": 1.87, "most_positive_proton": {"on": "O", "ωB97M-V_charge_e": 0.442, "B3LYP-D4_bond_length_Å": 0.973}, "ωB97M-V_levels_eV": {"highest filled": -8.38, "lowest empty": 0.506}, "ωB97M-V_dipole_D": 14.96, "ωB97M-V_SMD_solvation_energy_kJ_per_mol": -191.6, "B3LYP-D4_zero_point_energy_kJ_per_mol": 239.3, "symmetry_number": 1, "searched": {"relaxations by the learned potential": 264, "constitutions ranked by DFT": 12, "forms that DFT began to relax": 14}, "other_forms": [{"form": "[MoF(OH)₃(H₂O)]", "spin": "triplet", "shape": "trigonal bipyramidal", "donors": {"F": 1, "OH": 3, "H₂O": 1}, "free_energy_above_it_with_no_outer_waters_kJ_per_mol": {"ωB97M-V": -5.3, "PBE0-D3(BJ)": -11.3, "r²SCAN-D4": -4.6, "LC-ωPBE-D3(BJ)": -8.7}}, {"form": "[MoOF(OH)(H₂O)₂]", "spin": "singlet", "shape": "square pyramidal", "donors": {"F": 1, "OH": 1, "O": 1, "H₂O": 2}, "free_energy_above_it_with_no_outer_waters_kJ_per_mol": {"ωB97M-V": 20.7, "PBE0-D3(BJ)": 35.1, "r²SCAN-D4": 53.4, "LC-ωPBE-D3(BJ)": 38.4}}], "B3LYP-D4_harmonic_wavenumbers_cm⁻¹": "90 112 144 155 165 178 193 207 209 232 236 272 313 360 362 408 417 468 504 542 574 599 633 672 754 787 903 1556 1600 3727 3740 3746 3756 3766 3800 3827", "B3LYP-D4_atoms_Å": "Mo 0.000 0.000 0.000; F -0.073 1.068 1.668; O -1.022 1.356 -0.978; O 1.653 1.456 -0.727; O 1.644 -0.951 0.473; O -1.368 -1.150 0.702; O 0.076 -1.229 -1.825; H -1.228 1.178 -1.910; H 2.484 1.042 -1.011; H 1.376 2.037 -1.455; H 2.189 -0.557 1.174; H -1.643 -1.878 0.119; H -0.262 -0.841 -2.650; H 0.945 -1.609 -2.042", "forms_compared_with_outer_waters": {"about": "Each is from its own search, and as DFT left it. Their free energies are by ωB97M-V and the learned potential's vibrations, and are unsure by about 10 kJ/mol. ", "forms": [{"form": "[MoF(OH)₃(H₂O)₂]", "spin": "triplet", "shape": "octahedral", "donors": {"F": 1, "OH": 3, "H₂O": 2}, "free_energy_kJ_per_mol": 0}, {"form": "[MoF(OH)₃(H₂O)]", "spin": "triplet", "shape": "trigonal bipyramidal", "donors": {"F": 1, "OH": 3, "H₂O": 1}, "free_energy_kJ_per_mol": 19}]}, "its_clusters_with_outer_waters": [{"hydrogen_bonds_given_to_the_outer_waters": 6, "hydrogen_bonds_taken_from_them": 6, "ωB97M-V_charge_on_them_e": 0.04, "B3LYP-D4_bonds_to_the_centre_Å": {"F": [2.023], "OH": [1.908, 1.968, 1.975], "H₂O": [2.151, 2.306]}, "ωB97M-V_chemical_potential_less_that_with_no_outer_waters_kJ_per_mol": -14.5}], "the_first_cluster's_B3LYP-D4_atoms_Å": "Mo 0.000 0.000 0.000; F -0.364 0.577 1.904; O -1.221 1.412 -0.623; O 1.470 1.749 -0.310; O 1.715 -0.823 0.530; O -1.186 -1.469 0.281; O 0.339 -0.582 -2.043; H -1.275 1.554 -1.585; H 2.390 1.453 -0.381; H 1.319 2.369 -1.079; H 1.956 -0.771 1.490; H -1.165 -2.209 -0.381; H 0.088 0.123 -2.701; H 1.222 -0.954 -2.324; O 2.477 -0.729 3.167; H 3.291 -1.240 3.290; H 2.712 0.197 3.426; O 2.952 1.894 3.846; H 2.267 2.336 3.285; H 3.801 2.224 3.514; O -0.491 1.495 -3.479; H 0.101 2.252 -3.250; H -0.636 1.530 -4.436; O -0.514 5.336 -1.350; H -0.043 6.106 -0.996; H -0.839 4.837 -0.552; O -1.378 3.778 0.688; H -1.367 2.906 0.212; H -0.650 3.688 1.333; O 4.107 -0.662 -0.709; H 3.245 -0.672 -0.211; H 4.406 0.260 -0.693; O 2.688 -1.628 -2.781; H 3.353 -1.208 -2.177; H 3.003 -1.491 -3.687; O -0.839 -3.663 -1.309; H -0.927 -3.489 -2.258; H 0.136 -3.612 -1.129; O 1.060 3.415 -2.365; H 1.860 3.787 -2.766; H 0.526 4.191 -2.032; O 0.936 2.871 2.243; H 1.331 2.750 1.356; H 0.390 2.052 2.309; O 1.805 -3.337 -0.670; H 1.768 -2.501 -0.145; H 2.184 -3.040 -1.519; O -2.246 -2.213 2.688; H -2.699 -3.053 2.524; H -1.871 -1.955 1.810"}, {"species": "[MoF(OH)₃(H₂O)₂]⁻", "spin": "quartet", "spins_tried": ["quartet"], "ωB97M-V_⟨S²⟩": 3.758, "coordination_number": 6, "shape": "octahedral", "opposite_each_other": ["F and H₂O", "H₂O and OH", "OH and OH"], "bonds_to_the_centre": [{"donor": "F", "B3LYP-D4_lengths_Å": [2.039], "ωB97M-V_bond_orders": [0.47]}, {"donor": "OH", "B3LYP-D4_lengths_Å": [2.062, 2.102, 2.104], "ωB97M-V_bond_orders": [0.57, 0.48, 0.48]}, {"donor": "H₂O", "B3LYP-D4_lengths_Å": [2.247, 2.273], "ωB97M-V_bond_orders": [0.26, 0.24]}], "ωB97M-V_charges_e": {"Mo": 1.44, "F": -0.71, "OH, on average": -0.67, "H₂O, on average": 0.15}, "ωB97M-V_spin_on_the_centre": 2.78, "most_positive_proton": {"on": "O", "ωB97M-V_charge_e": 0.434, "B3LYP-D4_bond_length_Å": 0.972}, "ωB97M-V_levels_eV": {"highest filled": -6.883, "lowest empty": 0.698}, "ωB97M-V_dipole_D": 12.94, "ωB97M-V_SMD_solvation_energy_kJ_per_mol": -432.1, "B3LYP-D4_zero_point_energy_kJ_per_mol": 226.9, "symmetry_number": 1, "searched": {"relaxations by the learned potential": 264, "constitutions ranked by DFT": 8, "forms that DFT began to relax": 14}, "B3LYP-D4_harmonic_wavenumbers_cm⁻¹": "51 80 113 118 122 136 141 146 151 157 168 178 185 192 307 321 409 418 434 438 454 502 562 586 615 636 687 1575 1576 3738 3743 3786 3791 3794 3812 3816", "B3LYP-D4_atoms_Å": "Mo 0.000 0.000 0.000; F 0.665 0.295 1.905; O -1.461 1.497 0.208; O 1.261 -1.653 -0.328; O -1.491 -1.498 0.834; O 1.408 1.277 -0.799; O -0.827 -0.341 -2.062; H -1.795 -0.313 -2.140; H -1.426 1.960 1.057; H 1.110 2.199 -0.779; H -2.424 -1.329 0.621; H -0.558 -1.184 -2.464; H 2.186 -1.418 -0.489; H -1.332 -2.423 0.582", "its_clusters_with_outer_waters": [{"hydrogen_bonds_given_to_the_outer_waters": 7, "hydrogen_bonds_taken_from_them": 8, "ωB97M-V_charge_on_them_e": -0.39, "B3LYP-D4_bonds_to_the_centre_Å": {"F": [2.085], "OH": [2.086, 2.111, 2.124], "H₂O": [2.164, 2.236]}, "ωB97M-V_chemical_potential_less_that_with_no_outer_waters_kJ_per_mol": -70.6}], "the_first_cluster's_B3LYP-D4_atoms_Å": "Mo 0.000 0.000 0.000; F 0.733 0.767 1.795; O -1.256 1.686 -0.186; O 1.187 -1.750 0.195; O -1.630 -1.075 1.089; O 1.460 0.975 -1.127; O -0.912 -0.887 -1.751; H -1.556 -0.274 -2.186; H -1.645 1.958 0.660; H 1.273 1.929 -1.181; H -2.500 -0.888 0.648; H -0.336 -1.323 -2.437; H 1.716 -1.726 1.013; H -1.478 -2.042 0.965; O -3.944 -0.510 -0.244; H -4.408 -1.315 -0.521; H -3.672 -0.079 -1.077; O -1.415 1.927 2.942; H -2.020 1.194 3.129; H -0.608 1.492 2.585; O 2.479 -0.989 2.779; H 2.067 -1.449 3.525; H 1.832 -0.290 2.524; O 0.653 -2.274 -3.420; H 1.506 -2.287 -2.910; H 0.193 -3.102 -3.144; O -0.033 3.609 -1.588; H -0.517 2.956 -1.008; H -0.281 3.330 -2.492; O 2.837 -2.277 -1.798; H 2.231 -2.114 -1.013; H 3.351 -1.442 -1.850; O -0.733 -4.401 -2.316; H -0.303 -5.267 -2.368; H -0.711 -4.161 -1.356; O -0.863 2.354 -4.054; H -0.118 1.695 -4.064; H -0.927 2.702 -4.956; O 1.197 0.619 -3.791; H 0.947 -0.310 -3.932; H 1.298 0.699 -2.798; O 3.976 0.289 -1.557; H 3.041 0.609 -1.374; H 4.234 0.729 -2.380; O -0.655 -3.561 0.314; H 0.154 -2.942 0.292; H -0.448 -4.252 0.961; O -2.657 1.094 -2.326; H -2.212 1.441 -1.494; H -2.197 1.564 -3.056"}], "run_times": ["a search by a learned potential (OrbMol-v2, with a cheap continuum), with single points and forces by B3LYP-D4 in C-PCM water in PySCF, 3 runs (14 atoms): 120 to 164 s each on 8 vCPUs (AMD EPYC).", "relaxation of the likeliest forms by B3LYP-D4 in C-PCM water, in PySCF, 4 runs (14 atoms): 226 to 763 s each on 8 vCPUs (AMD EPYC).", "a search by a learned potential (OrbMol-v2, with a cheap continuum), with single points by B3LYP-D4 in C-PCM water in PySCF (3 atoms): 18 s on 8 vCPUs (AMD EPYC).", "relaxation of the likeliest forms by B3LYP-D4 in C-PCM water, in PySCF (3 atoms): 17 s on 4 vCPUs (AMD EPYC).", "vibrations by B3LYP-D4 in C-PCM water, in PySCF, 4 runs (2 to 11 atoms): 5 to 298 s each on 4 vCPUs (AMD EPYC, Intel Xeon).", "def2-TZVPD single points in PySCF, in four functionals in SMD water, and in ωB97M-V also in C-PCM and a vacuum, 13 runs (2 to 14 atoms): 5 to 454 s each on 4 vCPUs (AMD EPYC, Intel Xeon).", "vibrations by B3LYP-D4 in C-PCM water, in PySCF, 2 runs (14 atoms): 191 to 197 s each on 16 vCPUs (AMD EPYC, Intel Xeon).", "a search of outer waters by a learned potential (OrbMol-v2, with a cheap continuum), 3 runs (47 to 50 atoms): 410 to 906 s each on 32 vCPUs (AMD EPYC, Intel Xeon).", "relaxation with outer waters by B3LYP-D4 in C-PCM water, in PySCF, 6 runs (47 to 50 atoms): 898 to 1,381 s each on 16 vCPUs (AMD EPYC, Intel Xeon).", "a search of outer waters by a learned potential (OrbMol-v2, with a cheap continuum), with a closed-shell stand-in for the centre, 3 runs (47 to 50 atoms): 957 to 1,231 s each on 32 vCPUs (AMD EPYC).", "def2-TZVPD single points in PySCF, in three functionals in SMD water, 3 runs (47 to 50 atoms): 967 to 1,677 s each on 16 vCPUs (AMD EPYC, Intel Xeon).", "vibrations with outer waters by B3LYP-D4 in C-PCM water, in PySCF, 6 runs (50 atoms): 1,104 to 2,692 s each on 32 vCPUs (AMD EPYC, Intel Xeon).", "a search by a learned potential (OrbMol-v2, with a cheap continuum and a closed-shell stand-in for the centre), with single points and forces by B3LYP-D4 in C-PCM water in PySCF (14 atoms): 186 s on 8 vCPUs (AMD EPYC).", "relaxation by B3LYP-D4 in C-PCM water, in PySCF (2 atoms): 17 s on 4 vCPUs (AMD EPYC)."]}